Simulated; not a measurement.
{"formula": "FeIrAs4", "space_group": "P2/m", "property": "magnetocrystalline anisotropy and orbital moments", "method": {"name": "r²SCAN with spin–orbit coupling, in the projected form, by second variation, summed by tetrahedra", "program": "dft", "known_error": "On 20 ferromagnetic metals in our tests, given their measured structures and orders, it had the measured easy direction for 16 and the anisotropy constant within a factor of two for 10, but another order can reverse its sign. r²SCAN has no unique form for spins that can tilt. On 60 random magnets with small cells, in the DFT code but with smearing, older PAW data and coarser k-meshes, the spin–orbit part in its multicollinear form, which we trust less, differed from the projected form's by a median of 21%, and had the other sign for 6. In the projected form, second variation came within 10% of self-consistent runs for 56 of the 58 of those that had both."}, "notes": ["With so heavy an element, second variation can be a third off a self-consistent result.", "The anisotropy is for 0 K, and includes the dipolar energy. We haven't tested the orbital moments against measurements.", "The remaining notes are on the crystal's structure and ground state.", "r²SCAN puts the magnetic metals Cr, Fe and Co too low in energy beside many of their compounds, so one that has been made can seem unstable, most of all where that element is among its competing phases.", "r²SCAN can give a metal moments that are too large, or that the real one lacks, and can choose the wrong order."], "caution": "The crystal's structure or ground state is in some doubt; see the notes after the results.", "values": {"anisotropy_constant_MJ_per_m3": 1.41, "anisotropy_energy_meV_per_magnetic_atom": 0.87, "easy_axis": "[1 0 0.61]", "hard_axis": "[−0.81 0 1]", "direction_is_clear_of_the_k_point_error": true, "orbital_moments_μB": {"spins along [1 0 0.61]": {"Fe": 0.05, "Ir": 0.02}, "spins along b": {"Fe": 0.019, "Ir": 0.007}}}, "structure": {"cell": {"a": 5.251, "b": 3.098, "c": 6.053, "beta": 89.97}, "sites": [["Fe", "1a", 0, 0, 0], ["Ir", "1h", 0.5, 0.5, 0.5], ["As", "2m", 0.1677, 0, 0.6434], ["As", "2n", 0.312, 0.5, 0.1244]], "relaxed_in": "r²SCAN", "starting_structure": "a calculated one, made by putting other elements into a structure from the Materials Project or the Crystallography Open Database and relaxing it with the learned potential PET-OMat"}, "ground_state": {"method": "r²SCAN", "program": "dft", "energy_above_hull_meV_per_atom": 68, "magnetic_order": "antiferromagnetic", "kind_of_order_is_decided_in_this_method": false}, "notes_on_the_results": {"notes": ["In the calculated order, spins are parallel out to 3.10 Å, and opposed in all of the Fe–Fe pairs at 5.25 Å and in all at 6.05 Å. The real crystal's pattern can be another.", "Spin–orbit coupling is added to the collinear state by second variation. In r²SCAN the spin moments within atomic spheres are Fe ±0.92, Ir ±0.27 μB.", "The easiest direction is [1 0 0.61]. Spins along b cost 0.87 meV per magnetic atom more, and along [−0.81 0 1], the hardest, 1.66. The barrier between the first two is K = 1.41 MJ/m³, to within about 0.01 from the k-points and how they are summed.", "In meV per magnetic atom, the energy along b less that along [1 0 0.61] is made of +0.87 from spin–orbit coupling in second variation with smearing, +0.01 from removing the smearing and −0.01 from the dipolar fields between the atoms (without a sample's shape). Half the change in each element's spin–orbit energy is Fe +0.07, Ir +0.75, As −0.02. That splits what two elements cause together equally between them, and would add up to the first part if second order were exact.", "Orbital moments are means over a site's atoms, projected on orthogonalised (Löwdin) atomic orbitals, in second variation, and positive where parallel to the atom's spin.", "The dipolar part is summed over the spin density of the run without spin–orbit coupling. It leaves out each atom's field on itself, taking an atom to be all the points that lie nearest to it.", "In its projected form, r²SCAN sees the spin density only along the direction that is being tested, so a tilt of the spins away from that direction has no exchange field.", "The finest k-mesh has 1,728 points. The directions' energies are summed on it by tetrahedra, which have no smearing but converge more slowly with the k-mesh. The density, the spin and orbital moments and the elements' shares have a Gaussian smearing of 0.1 eV. The PAW data and the cutoff, of 627 eV, are the defaults of the DFT code.", "The remaining notes are on the crystal's structure and ground state.", "The magnetic order is undecided, since the lowest states are too close to rank with confidence."]}, "run_times": {"this_property": ["r²SCAN single point (12 atoms, 216 k-points, spin-polarised): 57 s on 8 vCPUs (Intel Xeon).", "NumPy and SciPy, dipolar sum over the spin density: 8 s on 8 vCPUs (Intel Xeon).", "r²SCAN single point with force-theorem magnetic anisotropy, continued from the converged state (12 atoms, 216 k-points, 1,728-point k-mesh for the non-self-consistent bands, spin-polarised): 16 min on 8 vCPUs (Intel Xeon).", "Together these used 2.3 vCPU-hours."]}}